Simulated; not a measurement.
{"formula": "C12H8CdN8", "space_group": "C2/c", "property": "relaxed structure and formation energy", "method": {"name": "r²SCAN+rVV10", "program": "dft", "known_error": "On molecular and organic crystals with hydrogen in our tests, none with a Hubbard U, it put 14 formation energies 0.1 eV per atom below their measured enthalpies, and made volumes 5% too small, on average. Its competing phases and elements may have used any of our builds. Put on one zero, their energies agreed within 0.13 meV per atom in nine of ten, but about one magnetic run in fifty ended in another state."}, "notes": ["The hull is built from a list of measured and predicted phases of these elements, in the same method. Most of those were relaxed by a learned potential and then loosely by DFT, which in a few left the potential's cell as it was.", "The formation energy leaves out zero-point energy, which matters with so much hydrogen.", "An organic compound can lie far above the hull and still keep, since its bonds change only over high barriers.", "The groups are judged by their atoms' distances, and leave out bonds to metals.", "A label such as C1 counts that element's sites, in the structure's order.", "The formation energy is relative to hcp Cd, graphite, N₂ molecules and H₂ molecules.", "Our list of phases has no other structure of this formula, so none was compared.", "r²SCAN makes azides too stable beside N₂. In our tests without dispersion, 11 metal azides all came out below their measured formation enthalpies (Gray and Waddington, 1956, Proc. R. Soc. Lond. A 235, 106), by 0.5 to 1.1 eV for each N₃ group. So an azide can seem stable though the real one would release energy by giving off N₂.", "The gap in r²SCAN+rVV10 is typically 20 to 30% too narrow, by our tests."], "caution": "Some of these results are doubtful; see the notes after them.", "structure": {"cell": {"a": 20.276, "b": 9.549, "c": 6.566, "beta": 108.26}, "sites": [["Cd", "4e", 0, 0.0979, 0.25], ["C", "8f", 0.0352, 0.3191, 0.7892], ["C", "8f", 0.0373, 0.4236, 0.2954], ["C", "8f", 0.0733, 0.5528, 0.3357], ["C", "8f", 0.1389, 0.2987, 0.428], ["C", "8f", 0.146, 0.5484, 0.4238], ["C", "8f", 0.1788, 0.4208, 0.4714], ["N", "8f", 0.0736, 0.0052, 0.068], ["N", "8f", 0.0704, 0.2996, 0.3403], ["N", "8f", 0.1289, 0.9489, 0.571], ["N", "8f", 0.1819, 0.0951, 0.0704], ["H", "8f", 0.064, 0.2217, 0.8172], ["H", "8f", 0.1631, 0.1966, 0.467], ["H", "8f", 0.1753, 0.3545, -0.044], ["H", "8f", 0.2345, 0.415, 0.5449]], "relaxed_in": "r²SCAN+rVV10", "before_relaxation": {"source": "a measured one from the Crystallography Open Database", "space_group": "C2/c", "cell": {"a": 19.459, "b": 10.299, "c": 6.815, "beta": 106.03}, "sites": [["Cd", "4e", 0, 0.0777, 0.25], ["C", "8f", 0.0344, 0.3819, 0.8031], ["C", "8f", 0.0373, 0.38, 0.3092], ["C", "8f", 0.0726, 0.4997, 0.3643], ["C", "8f", 0.1375, 0.2651, 0.4786], ["C", "8f", 0.1448, 0.4945, 0.4782], ["C", "8f", 0.1766, 0.378, 0.5352], ["N", "8f", 0.0695, 0.0473, 0.0103], ["N", "8f", 0.0694, 0.2648, 0.3655], ["N", "8f", 0.1262, 0.9111, 0.5144], ["N", "8f", 0.1811, 0.1315, 0.0167], ["H", "8f", 0.058, 0.3032, 0.8381], ["H", "8f", 0.1596, 0.186, 0.5213], ["H", "8f", 0.1707, 0.4291, 0.0144], ["H", "8f", 0.2242, 0.374, 0.6114]]}}, "values": {"formation_energy_eV_per_atom": 0.104, "energy_above_hull_meV_per_atom": 262, "cohesive_energy_eV_per_atom": 5.1, "band_gap_eV": 2.48, "gap_is_direct": true, "least_direct_gap_eV": 2.48, "density_g_per_cm3": 2.07, "volume_Å3_per_atom": 10.41, "magnetic_order": "none", "covalent_groups_of_non_metals_per_formula_unit": {"C12H8N2": 1, "N3": 2}, "dimensions_of_bonding": 1, "is_polar": false, "nearest_neighbours_Å": {"C–H": 1.08, "N–N": 1.15, "C–N": 1.33, "C–C": 1.36, "Cd–N": 2.36}, "neighbours": {"Cd": "6 N (4 at 2.36 and 2 at 2.37 Å) [CdN₆ trigonal prism]", "C1, C5 and C6": "1 H at 1.08 to 1.09 Å and 2 C at 1.36 to 1.43 Å (C–C–C 119 to 121°)", "C2": "1 N at 1.35 Å and 2 C at 1.42 and 1.44 Å", "C3": "3 C (1 at 1.41, 1 at 1.42 and 1 at 1.43 Å)", "C4": "1 H at 1.08 Å, 1 N at 1.33 Å and 1 C at 1.40 Å (N–C–C 123°)", "N1": "1 N at 1.20 Å and 2 Cd at 2.36 and 2.37 Å", "N2": "2 C at 1.33 and 1.35 Å (119° apart) and 1 Cd at 2.36 Å", "N3": "2 N at 1.15 and 1.20 Å (179° apart)", "N4": "1 N at 1.15 Å", "H1, H2, H3 and H4": "1 C at 1.08 to 1.09 Å"}, "shortest_distances_of_other_pairs_Å": {"Cd–Cd": 3.78}, "lowest_mixture_of_other_formulas": [{"formula": "C3H6N6", "space_group": "P2_1/c", "share_of_atoms": 0.69, "formation_energy_eV_per_atom": -0.23}, {"formula": "C", "share_of_atoms": 0.276}, {"formula": "Cd", "share_of_atoms": 0.035}], "energy_above_that_mixture_meV_per_atom": 262}, "measured": ["Measured at an unlisted temperature: a = 19.459 Å, b = 10.299 Å, c = 6.815 Å and β = 106.03° (Chen et al., Acta Crystallographica E, 2010; COD 2226406). The relaxed volume is 8.0% smaller. In the measured cell, the relaxed fractional coordinates put the farthest atom 0.88 Å from its measured place."], "notes_on_the_results": {"notes": ["DFT reaches this structure both by itself and after a learned potential has taken the relaxation's first steps. No distortion of lower symmetry was looked for, except any that an order of spins or orbitals brings, so the crystal may be unstable against one.", "The crystal's relaxation moved far from the starting structure.", "Its volume ends 8% smaller and its cell's b ends 7% shorter than in the measured structure from which it began. The calculation leaves out thermal and zero-point expansion.", "Through its 6 N, Cd shares edges with 2 Cd. That count leaves out C.", "The strongest bonds, judged by their lengths, form chains, and the shortest contact between those is H–H at 2.36 Å. Between atoms other than H it is C–N at 3.25 Å.", "No moments survive from a start with parallel spins.", "The band gap is direct, at a point near k = (0, 0.52, 0). The valence bands are as high at the zone-boundary point k = (1, 0, 0), to within 0.01 eV. The conduction bands are as low at the zone-boundary point k = (0.5, 0.5, 0), to within 0.01 eV. Here k is in the reciprocal axes of the conventional cell."]}, "run_times": {"relaxation_and_ground_state": ["The learned potential PET-MAD, first guess at the structure, which DFT may not use (58 atoms): 35 s on 4 vCPUs (Intel Xeon).", "r²SCAN+rVV10 single point, 2 runs (58 atoms, 16 k-points, spin-polarised): 17 s each on 16 vCPUs (AMD EPYC).", "r²SCAN+rVV10 relaxation, 5 runs (58 atoms): from 8 s (9 k-points, 2 steps) to 48 s (16 k-points, 16 steps) on 16 vCPUs (AMD EPYC), summing to 2.1 min.", "r²SCAN+rVV10 single point with band energies, 3 runs (58 atoms, 16 k-points): from 11 s (bands at 15 k-points) to 29 s (bands at 62 k-points) on 16 vCPUs (AMD EPYC), summing to 57 s.", "Together these used 61 vCPU-minutes."]}}